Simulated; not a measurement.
{"material": "amorphous Si₈₁B₁₉ oxynitride with 7% N", "family": "silicate glasses and oxynitrides", "design": {"base": "Si", "second": "B", "second_percent": 19, "third": null, "third_percent": 0, "fourth": null, "fourth_percent": 0, "nitrogen": 7}, "nominal_atomic_percent": {"B": 6.69, "N": 4.54, "O": 60.26, "Si": 28.52}, "method": "The learned potential PET-MAD-S 1.6 cooled 6 melts of about 100 atoms (starting temperature 4200 to 4500 K) at 120 K/ps, with its pressure corrected to DFT's, to 45% of their starting temperature, and then to 300 K in a few ps. r²SCAN+rVV10 then relaxed each glass's atoms and volume at 0 K. Springs kept the hot anions from pairing. So fast a quench leaves more disorder than a real glass has, and the composition may really crystallise or unmix. VASP then calculated the cells in r²SCAN+rVV10 at one k-point, without spin. A cell counts as relaxed if no force is over 0.15 eV/Å. A learned potential proposes how the ions follow a strain or a field, and directions in which it slides are pinned. That can leave one cell's modulus a fifth too high. The moduli are Voigt's averages, an upper bound. Neighbours are counted within 1.32 times the cation's usual distance to its three nearest anions, and their means are over the cations. The mean bond length averages each kind of bond's median. The formation energy is from the elements' crystals and molecules, whose runs had their own cutoff and k-meshes, with no correction. The electrons' responses are plain r²SCAN's. The spectrum is of independent electrons on a finer mesh, with the empty bands raised by HSE06's shift. Tauc's line is fitted where α is 30,000 to 200,000 per cm, and no gap is given where it ends well below the cells' lowest transitions. The index is at 633 nm, from ε∞ in a finite field, with that spectrum's dispersion.", "check_against_measurements": {"summary": "Against measurements on dense films and bulk glasses of oxides and oxynitrides, this method's mean error, and its root-mean-square error in a change, were: density 1% low and 5% (45 cases); Young's modulus 18% low and 21% (29 cases); index 1% high and 3% (34 cases); dielectric constant κ 3% low and 37% (76 cases); Tauc gap 13% low and 23% (31 cases, and 1 with no value). Over amorphous materials of all sorts, they were 1% high and 2% for 50 bond lengths, and 1% high and 13% for 53 coordination numbers. No formation energy or thermal conductivity was compared.", "properties": {"density": {"bar": "met", "least_change_taken_as_resolved": "12%"}, "Young's modulus": {"bar": "missed, with an error in a change of 21% (23% among films), against a bar of 11% and 64% for predicting no change", "least_change_taken_as_resolved": "26%"}, "refractive index": {"bar": "missed, with an error in a change of 4.1% among films, against a bar of 3.5% and 19% for predicting no change", "least_change_taken_as_resolved": "7%"}, "dielectric constant κ": {"bar": "missed, with an error in a change of 37% (45% among films), against a bar of 15% and 90% for predicting no change", "least_change_taken_as_resolved": "57%"}, "Tauc gap": {"bar": "missed, with an error in a change of 23%, against a bar of 9% and 39% for predicting no change", "least_change_taken_as_resolved": "26%"}, "mean bond length": {"bar": "missed, with an error in a change of 2.7% among films, against a bar of 2% and 22% for predicting no change", "least_change_taken_as_resolved": "4%"}, "mean coordination number": {"bar": "missed, with an error in a change of 13% (15% among films), against a bar of 10% and 69% for predicting no change", "least_change_taken_as_resolved": "17%"}}}, "caution": "Some of these results are doubtful; see the notes after them.", "density_g_per_cm3": {"mean": 2.183, "standard_error": 0.01, "cells": 6}, "youngs_modulus_gpa": {"mean": 59.939, "standard_error": 1.66, "cells": 6}, "refractive_index": {"mean": 1.489, "standard_error": 0.002, "cells": 4}, "static_dielectric_constant": {"mean": 3.901, "standard_error": 0.034, "cells": 4}, "tauc_gap_ev": {"mean": 6.883, "standard_error": 0.195, "cells": 4}, "mean_coordination": {"mean": 3.783, "standard_error": 0.013, "cells": 6}, "mean_bond_length_angstrom": {"mean": 1.594, "standard_error": 0.001, "cells": 6}, "formation_energy_ev_per_atom": {"mean": -2.713, "standard_error": 0.012, "cells": 6}, "reuss_lower_bound_on_youngs_modulus_gpa": 47.309, "neighbours": {"B": {"N": {"number": 0.425, "median_distance_angstrom": 1.452}, "O": {"number": 2.45, "median_distance_angstrom": 1.372}}, "N": {"B": {"number": 0.607, "median_distance_angstrom": 1.452}, "Si": {"number": 2.107, "median_distance_angstrom": 1.725}}, "O": {"B": {"number": 0.271, "median_distance_angstrom": 1.372}, "Si": {"number": 1.735, "median_distance_angstrom": 1.62}}, "Si": {"N": {"number": 0.343, "median_distance_angstrom": 1.725}, "O": {"number": 3.651, "median_distance_angstrom": 1.62}}}, "spectrum": {"note": "Near and below the gap it includes the defect states that so fast a quench leaves.", "photon_energy_ev": [5.9, 6.4, 6.9, 7.4, 7.9, 8.4, 8.9, 9.4, 9.9], "epsilon_2": [0.007, 0.03, 0.031, 0.134, 0.177, 0.318, 0.561, 0.784, 1.264]}, "notes_on_the_results": {"known_limit": "Over the 6 cells of amorphous Si₈₁B₁₉ oxynitride with 7% N, 5 of the 40 B atoms have only two neighbours. The learned potential's fast quench often leaves such atoms, so boron's coordination here, and the properties that depend on it, needn't be a real glass's.", "remarks": ["HSE06's highest filled and lowest empty levels at Γ, which may be a defect's, lie 5.39, 4.75, 6.22, 5.24 eV apart in the cells. It puts the six levels on each side of the gap 1.03 eV further apart, on average, than r²SCAN does.", "Tauc's line is fitted to the cells' mean r²SCAN spectrum of independent electrons, raised by that much, where α is 30,000 to 200,000 cm⁻¹. α first reaches 10,000 cm⁻¹ at 7.15 eV and 100,000 cm⁻¹ at 8.60 eV.", "The cells' own indices are 1.486, 1.491, 1.495, 1.485, and those cells' mean density is 2.176 g/cm³."]}, "run_times": ["melt and quench on the learned potential PET-MAD-S 1.6 (with VASP's single points, to correct its pressure), 6 runs (97 to 102 atoms): 5,660 to 6,515 s each on 4 vCPUs (AMD EPYC).", "r²SCAN+rVV10 relaxation in VASP, 6 runs (97 to 102 atoms): 215 to 400 s each on 16 vCPUs (AMD EPYC, Intel Xeon).", "r²SCAN response to a field in VASP, 4 runs (97 to 102 atoms): 1,132 to 2,613 s each on 16 vCPUs (AMD EPYC, Intel Xeon).", "r²SCAN response to a field in VASP (again, by damped steps, as the Born charges had missed their sum rule), 2 runs (97 to 102 atoms): 902 to 3,112 s each on 16 vCPUs (AMD EPYC, Intel Xeon).", "r²SCAN+rVV10 force constants in VASP, 4 runs (97 to 102 atoms): 406 to 681 s each on 16 vCPUs (AMD EPYC, Intel Xeon).", "r²SCAN+rVV10 elastic constants in VASP, 6 runs (97 to 102 atoms): 675 to 1,366 s each on 16 vCPUs (AMD EPYC, Intel Xeon).", "HSE06 levels in VASP, 4 runs (97 to 102 atoms): 130 to 234 s each on 16 vCPUs (AMD EPYC, Intel Xeon).", "r²SCAN optical spectrum in VASP, 4 runs (97 to 102 atoms): 518 to 785 s each on 16 vCPUs (AMD EPYC, Intel Xeon)."]}